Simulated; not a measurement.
{"material": "amorphous SiO₂/largely crystalline HfO₂ with an oxide layer of 75% Mo and 25% Gd", "family": "dipole layers between amorphous silica and largely crystalline hafnia", "design": {"dopant": "Mo", "codopant": "Gd", "share": 25}, "added_cations_1e14_per_cm2": {"Gd": 1.81, "Mo": 5.44}, "method": "Learned potentials made this structure. NEP89 quenched the two films, and PET-MAD relaxed them, and then, with every mass set to 25 u, melted the middle of the stack at 5000 K, held it at 3200 K for 4.5 ps, cooled it to 1400 K in 9 ps and then to 100 K, and relaxed it. r²SCAN in VASP at 420 eV (PAW, Γ point, dipole correction) then relaxed it for up to 12 steps, towards 0.12 eV/Å. Atoms tagged 0 stayed where the potentials put them, and those tagged 2 moved as one body. A threshold shift is the vacuum step of a blank, which is the same stack with a layer of HfO₂, less this stack's. The learned potential is poor for open 4f shells, so it melted Y in place of Gd, and only the DFT relaxation tells the two apart. There Gd is trivalent, with its 4f electrons held in the core, so their levels are left out of the gap. Our DFT code has no PAW file of Eu, Gd or Yb with 4f in the core, so VASP calculated these cells. The undoped ones are our DFT code's.", "check_against_measurements": "This method missed its check: for six elements, differences between mean shifts were 0.32 V off, where 0.25 was allowed and predicting no change gives 0.44. That supports a large change's direction, and not its size. The other quantities are unchecked. Measured with Gd alone, in other stacks: about −0.35 V from a cap of unknown dose, though +0.11 V without the gate's silicon overlayer (Caraveo-Frescas et al., Applied Physics Letters, 2012). No measured shift was compared for Mo.", "limits": "There is no silicon channel, gate metal or fixed charge, and the layer was put at the interface by hand. The potentials have no explicit long-range electrostatics. PET-MAD's energies favour large dipoles more than r²SCAN's do, so it probably exaggerates differences between layers. The slab's free faces can set its gap. The melt's height is fixed by an assumed volume for each oxide, which the added thickness mostly repeats.", "note": "This is one small glass. Its step scatters from glass to glass by 0.6 to 1.2 V, depending on the layer, so only the mean of many is a prediction. A state's shares are of its weight inside VASP's PAW spheres, and another division would give other shares.", "zero_of_the_shifts": "The blank only adds HfO₂ to HfO₂, which should shift nothing, yet its vacuum step lies 0.26 ± 0.05 V from that of the stack with no layer, for an unknown cause. So the zero of these shifts is unsure by about that much, and those from the blank were mostly more negative than the measured ones.", "threshold_shift_of_all_cells_V": {"mean": -0.372, "standard_error": 0.076, "cells": 127, "mean_from_the_stack_with_no_layer": -0.111}, "r2SCAN": {"vacuum_step_hafnia_less_silica_eV": -0.329, "slab_gap_eV": 1.978, "highest_filled_state_shares": {"Si": 0.0, "O": 0.93, "Hf": 0.07, "Mo": 0.0, "Gd": 0.0}, "lowest_empty_state_shares": {"Si": 0.0, "O": 0.24, "Hf": 0.04, "Mo": 0.71, "Gd": 0.02}, "threshold_shift_V": -0.832, "largest_force_left_eV_per_angstrom": 0.721, "dopants": {"Gd": {"effective_coordination_number": 5.11, "oxygen_bond_angstrom": 2.282, "share_of_its_oxygens_on_Si": 0.09, "share_of_its_oxygens_on_Hf": 0.18}, "Mo": {"effective_coordination_number": 3.98, "oxygen_bond_angstrom": 1.777, "share_of_its_oxygens_on_Si": 0.0, "share_of_its_oxygens_on_Hf": 0.54}}, "Si_O_Si_bridges": 47, "oxygens_on_one_Si": 2, "O_O_bonds": 0}, "structure_from_the_learned_potentials": {"cell_angstrom": [10.5, 10.5, 31.0], "elements": "Si Si O O Si O Si O Si Si O O O O O O Si O O Si O O Si O O O O O Si O O O O Si O O Si Si O O Si O Si Si O O Si Si O O O O O O Si O O O O O O O Si O O Si O Si Si O O Si O O O O O O Hf O Hf O O O Hf O O O O O O O Hf O O Hf O O O Hf O Hf Hf Hf Hf O Hf O Hf Hf O Hf O O O O O Hf O O Hf Hf O O Hf Hf O O O O O O O O O Hf Hf O O O Hf O Hf Hf O O O O O Mo Mo O O O O O O O O Mo O O O Gd Mo O Gd Mo O O Mo O O", "tags": "01010000111000011101111001001111111001100001110001010110001110011110111022211112211121111122122211112122122121122121211221212111121112221121111211111111111111111111111111111", "positions_angstrom": [[4.026, 0.804, 6.242], [8.097, 3.543, 12.144], [7.85, 9.579, 5.395], [7.767, 6.45, 10.091], [6.425, 9.243, 6.153], [7.815, 1.216, 8.609], [9.622, 6.257, 6.071], [5.628, 2.714, 8.889], [4.859, 7.733, 10.979], [2.824, 2.426, 10.789], [3.673, 1.307, 19.314], [0.784, 2.546, 5.55], [5.471, 4.987, 5.602], [0.204, 5.222, 5.37], [9.85, 6.064, 7.689], [5.474, 7.679, 9.478], [6.785, 1.91, 9.68], [1.993, 9.929, 9.702], [6.724, 6.075, 7.663], [6.43, 6.391, 9.179], [10.459, 4.324, 9.801], [3.681, 3.735, 10.385], [0.493, 4.083, 11.328], [9.876, 7.841, 5.724], [8.093, 5.905, 5.561], [4.479, 9.251, 11.458], [2.8, 4.302, 5.49], [1.184, 4.244, 7.563], [7.494, 6.587, 11.697], [5.987, 0.702, 10.403], [1.465, 6.398, 9.299], [2.234, 1.966, 9.363], [7.656, 2.443, 13.325], [4.718, 4.007, 9.176], [5.643, 5.138, 9.804], [3.598, 0.368, 7.775], [8.024, 10.09, 8.519], [1.982, 6.624, 10.832], [5.984, 7.128, 11.985], [4.524, 2.376, 6.085], [1.084, 0.961, 5.854], [5.212, 10.276, 5.769], [9.383, 9.387, 5.965], [8.722, 9.249, 11.289], [9.7, 3.684, 12.184], [3.722, 1.316, 11.552], [1.238, 4.073, 5.951], [2.177, 0.593, 8.564], [4.113, 4.438, 7.742], [5.854, 0.496, 12.966], [6.049, 7.687, 5.754], [3.59, 6.715, 11.019], [2.629, 0.649, 5.373], [7.875, 9.319, 9.922], [7.443, 0.765, 13.268], [6.734, 9.429, 7.755], [9.28, 9.691, 7.57], [1.032, 0.646, 7.441], [7.535, 2.886, 10.756], [1.548, 2.898, 11.634], [1.641, 8.038, 11.604], [10.432, 10.447, 5.272], [4.257, 4.004, 6.185], [8.356, 0.111, 12.09], [7.607, 5.098, 12.362], [1.208, 9.539, 11.076], [10.183, 9.357, 10.66], [0.467, 5.274, 8.583], [4.992, 0.306, 11.602], [8.465, 7.845, 12.099], [1.314, 0.037, 12.313], [6.55, 6.152, 6.068], [5.456, 9.832, 24.916], [7.922, 8.413, 23.573], [2.906, 9.956, 25.029], [1.952, 2.273, 16.744], [2.382, 7.641, 16.357], [3.748, 6.726, 21.172], [6.459, 5.713, 19.076], [10.429, 9.984, 25.072], [9.758, 1.409, 24.719], [1.102, 10.056, 21.389], [0.168, 8.224, 22.987], [9.441, 2.365, 17.031], [9.525, 4.747, 24.586], [0.096, 4.868, 22.937], [4.012, 10.046, 21.424], [7.448, 7.462, 14.823], [7.705, 4.902, 20.465], [4.864, 4.897, 19.629], [3.017, 6.613, 24.957], [7.946, 4.561, 23.402], [0.193, 1.442, 20.955], [0.521, 3.072, 24.866], [8.39, 6.439, 25.047], [6.677, 10.017, 23.346], [3.657, 3.193, 21.574], [8.001, 1.045, 18.878], [5.399, 5.149, 22.986], [8.801, 8.967, 15.472], [5.485, 1.357, 23.11], [4.766, 8.345, 20.885], [4.161, 8.296, 24.467], [1.851, 3.068, 23.34], [4.502, 1.484, 21.196], [2.674, 8.322, 23.053], [1.562, 10.019, 23.423], [10.139, 4.447, 19.236], [4.213, 1.109, 24.72], [7.518, 9.512, 19.548], [2.418, 3.58, 18.909], [9.583, 8.088, 24.624], [0.33, 6.499, 24.928], [5.502, 8.164, 22.815], [2.751, 4.861, 23.112], [1.137, 6.33, 21.159], [5.738, 1.8, 25.728], [3.147, 4.898, 20.629], [6.792, 9.986, 21.306], [8.608, 3.019, 25.428], [6.887, 6.388, 23.53], [9.724, 5.115, 21.029], [7.996, 0.929, 23.998], [1.192, 3.047, 21.369], [4.28, 4.996, 24.621], [0.558, 3.317, 17.922], [5.811, 10.075, 18.565], [6.317, 4.933, 15.101], [0.494, 1.457, 18.955], [3.437, 3.073, 24.79], [0.18, 1.22, 23.053], [0.918, 4.889, 16.634], [7.283, 4.115, 18.011], [5.509, 6.825, 24.904], [2.691, 1.204, 23.198], [1.644, 6.523, 23.359], [9.63, 0.464, 17.817], [4.722, 3.162, 17.221], [5.969, 4.352, 25.408], [6.478, 1.299, 16.278], [7.693, 2.886, 19.689], [2.562, 5.984, 18.709], [0.202, 8.257, 20.787], [6.798, 2.866, 24.488], [1.296, 5.451, 11.701], [7.927, 0.037, 14.592], [5.898, 6.59, 17.189], [5.563, 9.008, 15.857], [8.283, 9.383, 17.386], [10.416, 5.731, 15.456], [3.371, 2.332, 17.861], [3.837, 0.53, 16.825], [3.762, 8.456, 18.898], [0.339, 1.69, 14.248], [9.774, 7.2, 16.189], [9.077, 2.604, 21.097], [0.973, 6.245, 14.142], [9.511, 9.731, 19.842], [6.475, 7.679, 19.797], [5.978, 6.619, 15.41], [4.46, 6.92, 14.493], [10.409, 10.237, 16.072], [9.11, 4.64, 15.035], [7.54, 3.225, 16.067], [2.436, 7.597, 18.144], [6.118, 2.27, 20.48], [2.522, 7.833, 14.214], [0.783, 0.056, 14.225], [9.145, 7.045, 20.94], [2.419, 10.009, 14.664], [5.486, 10.436, 16.845], [0.914, 8.227, 18.842], [10.255, 9.028, 13.918]]}, "structure_after_r2SCAN": {"cell_angstrom": [10.5, 10.5, 31.0], "elements": "Si Si O O Si O Si O Si Si O O O O O O Si O O Si O O Si O O O O O Si O O O O Si O O Si Si O O Si O Si Si O O Si Si O O O O O O Si O O O O O O O Si O O Si O Si Si O O Si O O O O O O Hf O Hf O O O Hf O O O O O O O Hf O O Hf O O O Hf O Hf Hf Hf Hf O Hf O Hf Hf O Hf O O O O O Hf O O Hf Hf O O Hf Hf O O O O O O O O O Hf Hf O O O Hf O Hf Hf O O O O O Mo Mo O O O O O O O O Mo O O O Gd Mo O Gd Mo O O Mo O O", "tags": "01010000111000011101111001001111111001100001110001010110001110011110111022211112211121111122122211112122122121122121211221212111121112221121111211111111111111111111111111111", "positions_angstrom": [[4.026, 0.804, 6.242], [8.043, 3.704, 12.046], [7.85, 9.579, 5.395], [7.745, 6.609, 10.06], [6.425, 9.243, 6.153], [7.815, 1.216, 8.609], [9.622, 6.257, 6.071], [5.628, 2.714, 8.889], [4.828, 7.842, 10.978], [2.787, 2.507, 10.705], [3.696, 2.381, 19.304], [0.784, 2.546, 5.55], [5.471, 4.987, 5.602], [0.204, 5.222, 5.37], [9.85, 6.064, 7.689], [5.406, 7.71, 9.459], [6.819, 1.96, 9.674], [1.941, 10.033, 9.781], [6.724, 6.075, 7.663], [6.405, 6.447, 9.17], [10.406, 4.377, 9.806], [3.651, 3.824, 10.354], [0.448, 4.13, 11.332], [9.876, 7.841, 5.724], [8.093, 5.905, 5.561], [4.473, 9.373, 11.422], [2.8, 4.302, 5.49], [1.184, 4.244, 7.563], [7.511, 6.763, 11.67], [6.043, 0.806, 10.504], [1.515, 6.345, 9.277], [2.276, 2.028, 9.258], [7.437, 2.685, 13.18], [4.735, 4.031, 9.174], [5.655, 5.171, 9.802], [3.598, 0.368, 7.775], [8.024, 10.09, 8.519], [1.942, 6.644, 10.827], [5.998, 7.3, 11.969], [4.524, 2.376, 6.085], [1.084, 0.961, 5.854], [5.212, 10.276, 5.769], [9.383, 9.387, 5.965], [8.693, 9.469, 11.42], [9.644, 3.784, 12.184], [3.68, 1.415, 11.475], [1.238, 4.073, 5.951], [2.177, 0.593, 8.564], [4.113, 4.438, 7.742], [5.654, 0.683, 13.068], [6.049, 7.687, 5.754], [3.532, 6.867, 11.074], [2.629, 0.649, 5.373], [7.999, 9.396, 9.96], [7.231, 1.044, 13.341], [6.734, 9.429, 7.755], [9.28, 9.691, 7.57], [1.032, 0.646, 7.441], [7.597, 3.029, 10.623], [1.47, 2.896, 11.525], [1.368, 8.032, 11.42], [10.432, 10.447, 5.272], [4.257, 4.004, 6.185], [8.069, 0.192, 12.25], [7.596, 5.26, 12.287], [1.24, 9.652, 11.222], [10.174, 9.953, 11.054], [0.467, 5.274, 8.583], [4.946, 0.429, 11.625], [8.518, 7.983, 12.112], [1.764, -0.284, 12.655], [6.55, 6.152, 6.068], [5.096, 10.795, 25.019], [7.562, 9.376, 23.676], [2.546, 10.918, 25.132], [1.74, 3.096, 16.881], [2.057, 8.407, 16.411], [3.482, 7.745, 21.201], [6.201, 6.665, 19.175], [10.069, 10.946, 25.175], [9.398, 2.372, 24.822], [0.855, 11.029, 21.515], [-0.196, 9.191, 23.081], [9.208, 3.302, 17.201], [9.165, 5.709, 24.689], [-0.283, 5.874, 23.015], [3.702, 11.048, 21.374], [7.286, 8.357, 14.962], [7.477, 5.88, 20.554], [4.605, 5.836, 19.692], [2.658, 7.576, 25.06], [7.586, 5.524, 23.505], [-0.128, 2.357, 21.088], [0.162, 4.035, 24.968], [8.031, 7.401, 25.15], [6.318, 10.98, 23.449], [3.341, 4.186, 21.619], [7.702, 1.98, 19.031], [5.039, 6.128, 23.083], [8.686, 9.672, 15.756], [5.126, 2.32, 23.213], [4.515, 9.358, 20.936], [3.801, 9.258, 24.57], [1.491, 4.031, 23.443], [4.202, 2.487, 21.308], [2.314, 9.285, 23.156], [1.202, 10.982, 23.526], [9.974, 5.434, 19.328], [3.853, 2.072, 24.823], [7.324, 10.364, 19.717], [2.27, 4.526, 18.929], [9.223, 9.051, 24.727], [-0.029, 7.461, 25.031], [5.119, 9.167, 22.912], [2.391, 5.823, 23.215], [0.843, 7.346, 21.285], [5.379, 2.762, 25.831], [2.914, 5.913, 20.709], [6.475, 10.866, 21.409], [8.248, 3.981, 25.531], [6.527, 7.35, 23.632], [9.463, 6.161, 21.067], [7.637, 1.891, 24.101], [0.883, 3.952, 21.492], [3.92, 5.959, 24.724], [0.37, 4.222, 18.078], [5.632, 10.917, 18.715], [6.118, 5.859, 15.127], [0.257, 2.405, 19.098], [3.077, 4.036, 24.893], [-0.178, 2.157, 23.164], [0.708, 5.597, 16.6], [7.014, 5.033, 18.175], [5.15, 7.788, 25.006], [2.331, 2.167, 23.301], [1.284, 7.486, 23.462], [9.344, 1.454, 18.023], [4.571, 4.094, 17.044], [5.609, 5.314, 25.51], [6.377, 2.038, 16.397], [7.403, 3.825, 19.859], [2.172, 6.932, 18.863], [-0.003, 9.264, 20.872], [6.438, 3.829, 24.591], [1.296, 5.463, 11.73], [7.776, 0.606, 14.763], [5.674, 7.429, 17.269], [5.333, 9.798, 16.024], [8.169, 10.214, 17.629], [10.157, 6.44, 15.466], [3.242, 3.319, 17.856], [3.704, 1.466, 16.898], [3.561, 9.327, 18.846], [0.425, 2.226, 13.98], [9.52, 7.851, 16.358], [8.807, 3.57, 21.197], [0.668, 6.946, 14.117], [9.279, 10.825, 20.066], [6.218, 8.59, 19.91], [5.772, 7.537, 15.483], [4.299, 7.812, 14.504], [10.228, 11.178, 16.29], [8.845, 5.345, 15.082], [7.152, 4.12, 16.262], [2.15, 8.522, 18.189], [5.893, 3.252, 20.775], [2.264, 8.565, 14.148], [0.695, 0.684, 14.637], [8.892, 8.112, 20.832], [2.334, 10.744, 15.034], [5.299, 11.252, 16.987], [0.697, 9.301, 18.93], [10.184, 9.661, 14.259]]}, "run_times": ["melt and quench of 2 cells with the learned potential PET-MAD, 64 runs (173 atoms): 2,677 to 6,083 s each on 4 vCPUs (AMD EPYC, Intel Xeon).", "r²SCAN relaxation in VASP, 128 runs (173 atoms): 1,698 to 10,120 s each on 16 vCPUs (AMD EPYC, Intel Xeon).", "HSE06 single point in VASP, 4 runs (173 atoms): 1,449 to 2,208 s each on 16 vCPUs (AMD EPYC, Intel Xeon)."]}